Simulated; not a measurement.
{"material": "Ag(001) on MgWO₄(−111) (wolframite structure)", "family": "metal films on oxides and halides", "design": {"metal": "Ag(001)", "substrate": "MgWO4(-111)"}, "interface": "Ag(001) on MgWO₄(−111) (wolframite structure)", "metal_structure": "fcc", "model": "A clean film on a clean face, at 0 K. It is strained to a common cell with at least six of its atoms to a layer, and never to a smaller one or a multiple of that, even where the two lattices match, so it usually meets the face at many different sites. The work of adhesion is the work to part them, or twice the metal's surface energy if that is less. The contact angle follows from it by the Young–Dupré equation.", "method": "r²SCAN+rVV10 with PAW at 450 eV, in the DFT code. The learned potential PET-MAD searched for the face's reconstruction and the film's placing, and DFT relaxed the lowest that it found, with the ceramic's lower half held and the film's outer layers rigid. There is no dipole correction. Each material's crystal and surface energy, and an insulator's band edges, were calculated once beforehand, and aren't among this design's timed runs.", "check_against_measurements": {"summary": "The work of adhesion was compared with published wetting, mostly read at second hand (Harding 1970, Ogino 1973, Li 1992, Gladkikh 2015, and others). Nearly all is of liquid drops, whose works were divided by 0.78, the median ratio of the liquids' measured tensions to the calculated surface energies. On 46 pairs, changes were 0.73 J/m² off, against 0.84 for predicting none, but changes of substrate alone were no better than predicting none, and Fe, Co and Ni on silica came out about 1 J/m² too low. So the least change is supported only for a change of metal. A single contact angle, fitted to all pairs, does better, at 0.60. Pairs that reacted in the laboratory were left out, though some are allowed here, such as Ti on MgO. The angle was not scored, and the height and the barrier are unchecked. Three pairs that were found later, on Y₂O₃ and BaTiO₃, were missed by 0.4 to 0.6 J/m², and leave those figures nearly as they are. Only 16 of the listed crystals were compared, so the rest are unchecked, as are films of Sb, Bi and compounds.", "properties": {"work of adhesion": {"bar": "missed, with an error in a change of 0.73 J/m² where at most 0.45 was allowed, and 73% of signs right where 80% were needed", "least_change_taken_as_resolved": "0.8 J/m²"}}, "failed": {"a work of adhesion's change between two substrates": "an error in a change of 0.68 J/m², against a bar of 0.45 and 0.60 for predicting no change"}}, "known_limit": "The work to part is the strained film's, while the metal's surface energy is the unstrained one. The contact angle, the cap on the work of adhesion and any interface energy therefore mix the two, and may be biased where the strain changes the film's area by over 5%, as it does in this cell. The size of that bias wasn't calculated.", "warnings": ["A barrier below about 1 eV may be no barrier at all, since r²SCAN's Fermi level stops near its own conduction edge, which lies up to 0.8 eV below HSE06's.", "There is no Hubbard U, and no spin unless the metal is a magnet, so electrons that pass to the oxide's cations are poorly described."], "work_of_adhesion_J_per_m2": 0.53, "work_to_part_J_per_m2": 0.53, "work_to_part_before_sides_relax_J_per_m2": 0.63, "work_to_part_by_PET_MAD_J_per_m2": 0.28, "given_back_as_sides_relax_J_per_m2": {"film": 0.01, "ceramic": 0.08}, "contact_angle_degrees": 126, "metal_surface_energy_J_per_m2": 1.29, "ceramic_surface_energy_mean_of_both_faces_J_per_m2": 1.1, "first_layer_above_highest_ceramic_atom_angstrom": 1.75, "first_layer_to_nearest_ceramic_atom": {"Ag–O": {"least_angstrom": 2.28, "mean_angstrom": 2.75, "film_atoms": 10, "film_atoms_near_the_least": 6, "near_means_within_angstrom": 0.35}, "Ag–Mg": {"least_angstrom": 3.37, "mean_angstrom": 3.88, "film_atoms": 10, "film_atoms_near_the_least": 4, "near_means_within_angstrom": 0.35}, "Ag–W": {"least_angstrom": 3.46, "mean_angstrom": 3.84, "film_atoms": 10, "film_atoms_near_the_least": 6, "near_means_within_angstrom": 0.35}}, "in_the_top_angstrom_of_a_cell_of_the_bare_face": "5 O and 1 Mg", "area_angstrom2": 89.1, "film_principal_strains": [0.0535, 0.0187], "angle_as_laid_between_film_shortest_in_plane_bond_and_face_shortest_repeat_degrees": 26.4, "k_mesh": [4, 2, 1], "electron_barrier_with_HSE06_edges_eV": 0.5, "ceramic_HSE06_gap_on_its_mesh_eV": 4.88, "barrier_range_over_the_middle_atoms_eV": 0.91, "barrier_definition": "The bulk's HSE06 conduction edge, lined up on the electrostatic potential at the slab's middle atoms, less the slab's r²SCAN+rVV10 Fermi level. The range is the span of those atoms' line-ups. That span is between single sites of a thin, relaxed slab, and isn't the mean's error. In 173 test designs the innermost atoms alone moved the mean by at most about 0.25 eV.", "bulk_HSE06_and_r2SCAN_edges_seconds_on_16_CPUs": 31, "crystals": ["MgWO₄ is indexed in P2/c, with a = 4.668 Å, b = 5.663 Å, c = 4.911 Å, β = 90.5°, as DFT relaxed it. It started from the Crystallography Open Database's entry 9013903, which PET-MAD relaxed first."], "structure_relaxed_by_PET_MAD": {"cell_angstrom": [[6.748, 0.0, 0.0], [-0.344, 13.208, 0.0], [0.0, 0.0, 27.433]], "elements": ["O", "O", "O", "O", "O", "O", "Mg", "Mg", "W", "W", "O", "O", "O", "O", "W", "W", "Mg", "Mg", "O", "O", "O", "O", "O", "O", "O", "O", "O", "O", "O", "O", "Mg", "Mg", "W", "W", "O", "O", "O", "O", "W", "W", "Mg", "Mg", "O", "O", "O", "O", "O", "O", "O", "O", "O", "O", "O", "O", "Mg", "Mg", "W", "W", "O", "O", "O", "O", "W", "W", "Mg", "Mg", "O", "O", "O", "O", "O", "O", "Ag", "Ag", "Ag", "Ag", "Ag", "Ag", "Ag", "Ag", "Ag", "Ag", "Ag", "Ag", "Ag", "Ag", "Ag", "Ag", "Ag", "Ag", "Ag", "Ag", "Ag", "Ag", "Ag", "Ag", "Ag", "Ag", "Ag", "Ag", "Ag", "Ag", "Ag", "Ag", "Ag", "Ag", "Ag", "Ag", "Ag", "Ag", "Ag", "Ag"], "positions_angstrom": [[2.415, 5.964, 5.558], [5.617, 12.568, 5.558], [4.972, 5.843, 5.5], [1.426, 12.447, 5.5], [4.18, 1.388, 5.835], [0.634, 7.992, 5.835], [2.248, 1.281, 6.33], [5.45, 7.885, 6.33], [3.934, 4.795, 6.505], [0.388, 11.399, 6.505], [0.258, 1.796, 6.384], [3.46, 8.4, 6.384], [2.578, 3.505, 6.311], [5.78, 10.109, 6.311], [5.547, 0.702, 6.677], [2.001, 7.306, 6.677], [0.606, 3.83, 6.902], [3.808, 10.434, 6.902], [5.28, 3.82, 7.237], [1.734, 10.424, 7.237], [0.734, 5.784, 7.54], [3.936, 12.388, 7.54], [3.489, 5.909, 7.842], [-0.057, 12.513, 7.842], [2.526, 1.098, 8.379], [5.728, 7.702, 8.379], [5.215, 1.204, 8.526], [1.669, 7.808, 8.526], [0.784, 3.157, 8.833], [3.986, 9.761, 8.833], [5.518, 3.1, 9.286], [1.972, 9.704, 9.286], [0.371, 6.345, 9.321], [3.573, 12.949, 9.321], [3.503, 3.527, 9.45], [-0.043, 10.131, 9.45], [5.759, 5.211, 9.581], [2.213, 11.815, 9.581], [2.149, 2.388, 9.715], [5.352, 8.976, 9.702], [3.763, 5.673, 9.78], [0.194, 12.263, 9.806], [1.734, 5.594, 10.224], [4.911, 12.192, 10.273], [0.75, 0.948, 10.553], [4.035, 7.546, 10.554], [3.456, 1.018, 10.676], [-0.035, 7.646, 10.671], [5.661, 2.828, 11.341], [2.197, 9.426, 11.238], [1.754, 2.971, 11.512], [4.96, 9.554, 11.529], [4.042, 4.987, 11.732], [0.406, 11.516, 11.904], [2.016, 4.919, 12.086], [5.108, 11.466, 12.153], [0.377, 1.466, 12.34], [3.76, 8.05, 12.381], [0.074, 5.369, 12.623], [3.119, 11.764, 12.692], [5.685, 0.365, 12.7], [2.315, 6.952, 12.678], [5.43, 4.19, 12.578], [1.734, 10.5, 12.585], [3.642, 0.532, 12.594], [0.318, 7.464, 12.678], [1.766, 0.75, 13.176], [5.114, 7.329, 13.244], [4.529, 3.891, 14.059], [0.691, 9.362, 13.542], [0.067, 2.843, 13.516], [3.296, 9.379, 13.556], [5.984, 11.496, 15.95], [3.353, 10.168, 15.918], [7.369, 8.819, 15.945], [4.496, 14.03, 15.964], [8.616, 12.764, 15.895], [5.826, 18.093, 16.046], [3.021, 16.686, 16.007], [7.139, 15.407, 15.936], [4.378, 20.673, 15.984], [8.431, 19.386, 15.99], [8.018, 10.792, 17.867], [5.346, 9.482, 17.88], [2.682, 8.181, 17.876], [6.583, 13.441, 17.893], [3.902, 12.086, 17.894], [7.821, 17.366, 17.904], [5.138, 16.052, 17.897], [2.466, 14.728, 17.887], [6.417, 20.076, 17.912], [3.732, 18.708, 17.905], [5.956, 11.447, 19.896], [3.291, 10.126, 19.896], [7.374, 8.805, 19.896], [4.538, 14.088, 19.896], [8.621, 12.768, 19.896], [5.784, 18.051, 19.896], [3.119, 16.73, 19.896], [7.202, 15.409, 19.896], [4.366, 20.692, 19.896], [8.449, 19.372, 19.896], [7.998, 10.786, 21.933], [5.333, 9.466, 21.933], [2.668, 8.145, 21.933], [6.579, 13.428, 21.933], [3.914, 12.107, 21.933], [7.826, 17.39, 21.933], [5.161, 16.07, 21.933], [2.496, 14.749, 21.933], [6.407, 20.032, 21.933], [3.743, 18.711, 21.933]]}, "structure_relaxed_by_DFT": {"cell_angstrom": [[6.748, 0.0, 0.0], [-0.344, 13.208, 0.0], [0.0, 0.0, 27.433]], "elements": ["O", "O", "O", "O", "O", "O", "Mg", "Mg", "W", "W", "O", "O", "O", "O", "W", "W", "Mg", "Mg", "O", "O", "O", "O", "O", "O", "O", "O", "O", "O", "O", "O", "Mg", "Mg", "W", "W", "O", "O", "O", "O", "W", "W", "Mg", "Mg", "O", "O", "O", "O", "O", "O", "O", "O", "O", "O", "O", "O", "Mg", "Mg", "W", "W", "O", "O", "O", "O", "W", "W", "Mg", "Mg", "O", "O", "O", "O", "O", "O", "Ag", "Ag", "Ag", "Ag", "Ag", "Ag", "Ag", "Ag", "Ag", "Ag", "Ag", "Ag", "Ag", "Ag", "Ag", "Ag", "Ag", "Ag", "Ag", "Ag", "Ag", "Ag", "Ag", "Ag", "Ag", "Ag", "Ag", "Ag", "Ag", "Ag", "Ag", "Ag", "Ag", "Ag", "Ag", "Ag", "Ag", "Ag", "Ag", "Ag"], "positions_angstrom": [[2.415, 5.964, 5.558], [5.617, 12.568, 5.558], [4.972, 5.843, 5.5], [1.426, 12.447, 5.5], [4.18, 1.388, 5.835], [0.634, 7.992, 5.835], [2.248, 1.281, 6.33], [5.45, 7.885, 6.33], [3.934, 4.795, 6.505], [0.388, 11.399, 6.505], [0.258, 1.796, 6.384], [3.46, 8.4, 6.384], [2.578, 3.505, 6.311], [5.78, 10.109, 6.311], [5.547, 0.702, 6.677], [2.001, 7.306, 6.677], [0.606, 3.83, 6.902], [3.808, 10.434, 6.902], [5.28, 3.82, 7.237], [1.734, 10.424, 7.237], [0.734, 5.784, 7.54], [3.936, 12.388, 7.54], [3.489, 5.909, 7.842], [-0.057, 12.513, 7.842], [2.526, 1.098, 8.379], [5.728, 7.702, 8.379], [5.215, 1.204, 8.526], [1.669, 7.808, 8.526], [0.784, 3.157, 8.833], [3.986, 9.761, 8.833], [5.518, 3.1, 9.286], [1.972, 9.704, 9.286], [0.371, 6.345, 9.321], [3.573, 12.949, 9.321], [3.503, 3.527, 9.45], [-0.043, 10.131, 9.45], [5.759, 5.211, 9.581], [2.213, 11.815, 9.581], [2.144, 2.388, 9.725], [5.342, 8.982, 9.718], [3.758, 5.667, 9.804], [0.2, 12.243, 9.861], [1.727, 5.585, 10.212], [4.909, 12.194, 10.254], [0.77, 0.954, 10.517], [4.038, 7.539, 10.505], [3.476, 1.023, 10.662], [-0.02, 7.643, 10.646], [5.681, 2.826, 11.294], [2.265, 9.433, 11.243], [1.768, 2.976, 11.492], [4.984, 9.546, 11.5], [4.014, 4.969, 11.711], [0.386, 11.546, 11.878], [2.001, 4.924, 12.129], [5.105, 11.453, 12.19], [0.375, 1.477, 12.315], [3.688, 8.057, 12.334], [0.055, 5.388, 12.596], [3.134, 11.788, 12.612], [5.694, 0.388, 12.686], [2.271, 6.942, 12.651], [5.432, 4.192, 12.533], [1.717, 10.53, 12.598], [3.647, 0.532, 12.621], [0.259, 7.469, 12.674], [1.76, 0.771, 13.16], [5.052, 7.349, 13.209], [4.565, 3.868, 14.019], [0.627, 9.324, 13.428], [0.091, 2.869, 13.47], [3.29, 9.387, 13.518], [5.915, 11.49, 15.748], [3.257, 10.215, 15.73], [7.322, 8.821, 15.761], [4.446, 14.043, 15.775], [8.546, 12.744, 15.664], [5.783, 18.111, 15.848], [2.913, 16.7, 15.846], [7.092, 15.411, 15.783], [4.33, 20.679, 15.774], [8.383, 19.391, 15.794], [7.95, 10.806, 17.659], [5.273, 9.488, 17.655], [2.633, 8.187, 17.653], [6.525, 13.436, 17.677], [3.848, 12.103, 17.681], [7.749, 17.392, 17.708], [5.073, 16.067, 17.681], [2.411, 14.711, 17.668], [6.358, 20.087, 17.689], [3.681, 18.725, 17.686], [5.899, 11.457, 19.614], [3.234, 10.136, 19.614], [7.317, 8.815, 19.614], [4.481, 14.098, 19.614], [8.564, 12.778, 19.614], [5.727, 18.061, 19.614], [3.062, 16.74, 19.614], [7.145, 15.419, 19.614], [4.309, 20.702, 19.614], [8.392, 19.382, 19.614], [7.94, 10.796, 21.652], [5.276, 9.476, 21.652], [2.611, 8.155, 21.652], [6.522, 13.438, 21.652], [3.857, 12.117, 21.652], [7.769, 17.4, 21.652], [5.104, 16.08, 21.652], [2.439, 14.759, 21.652], [6.35, 20.042, 21.652], [3.686, 18.721, 21.652]]}, "run_times": ["search of a film's placings with PET-MAD (112 atoms): 167 s on 16 vCPUs (AMD EPYC).", "r²SCAN+rVV10 relaxation of a slab, 5 runs (40 to 112 atoms): 36 to 350 s each on 16 vCPUs (AMD EPYC).", "r²SCAN+rVV10 levels of a slab (112 atoms): 76 s on 16 vCPUs (AMD EPYC)."]}